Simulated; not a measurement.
{"material": "amorphous HfSiO₄", "defect": "Sc in place of Hf", "method": "These results are calculated by density functional theory, in the hybrid HSE06 unless a key names another functional. The film is modelled by 6 periodic cells, with no surface, which were chosen from 8 for a low energy, a wide gap and few dangling bonds. First the learned potential PET-MAD-S 1.6 quenched them from the melt at about 70 K/ps, with springs to keep hot anions from pairing. r²SCAN then aged each by keeping whichever of over 100 local disturbances lowered it, and r²SCAN+rVV10 relaxed it to zero stress. Plain r²SCAN then relaxed its atoms once more. Each site is a random Hf atom of a cell. The film only relaxes about the defect, and isn't melted or annealed with it, so an impurity that was there during growth may be bonded otherwise. Our plane-wave PAW DFT code relaxed each charge at fixed volume and spin, first in r²SCAN (500 eV) from distorted starts and from the neighbouring charges' structures, and then in HSE06 (450 eV) from the best of those, at Γ. Spin–orbit coupling and zero-point motion are left out. Charged cells have Kumagai and Oba's correction, and vertical levels that of Gake et al., both in our own code, with the film's dielectric constants from perturbation theory in r²SCAN, at Γ in one to three of its cells.", "known_error": "In our tests, mostly on vacancies, H and main-group guests in oxides and nitrides, a site's thermodynamic level in HSE06 moved by 0.05 eV in VASP at the same structures (root mean square), by 0.2 in a cell four times as large, and by 0.2 with 60% more starts, which moved a mean of six sites by 0.1. Most hardly moved, and a few by 1 eV or more. Those starts moved HSE06's vertical levels by 0.4 eV, and formation energies in both HSE06 and r²SCAN by 0.2, apart from two sites in Si₃N₄. Where we compared them, HSE06's gaps of such cells lay from about 1.5 eV under measured ones (SiO₂ and AlN) to about 1 over (Nb₂O₅), so whether a level near an edge is in a real film's gap isn't settled.", "check_against_measurements": "In HSE06, eleven vertical levels in amorphous oxides were 0.9 eV from measured absorption, photoemission and detrapping energies (root mean square), which misses our bar of 0.6, though an absorption also has the attraction that these leave out. The error in a change was 1.2 eV, against 2.1 for predicting none. HSE06's thermodynamic levels in two silicate glasses failed against redox potentials in melts: under 80% of pairs were in order, and changes were worse than predicting none. A melt compensates each charge and these cells don't, and the errors follow the defect's charge, by about 1 eV for each unit.", "definitions": "A level is the Fermi level at which two relaxed charges are equal in energy, whatever barrier lies between them. A vertical level keeps the atoms of its first charge, and has no attraction between electron and hole. Each method's edges are its own highest filled and lowest empty levels of the same cell with nothing added. They can be tail states, and they and the film's own traps can lie on the miscoordinated atoms that a fast quench leaves. U is the level at which a charge gains an electron less that at which it loses one. It is given only at sites where every carrier is on or beside the defect, and the spin on the Sc changes in both steps with no bond between anions made or broken, so its mean needn't be the difference of the mean levels. A carrier counts as spread if under about half of it lies in a sphere of 15 atoms' volume. So small a cell can't hold a shallow, hydrogen-like state. A state with no unpaired electron is spin-restricted. Each method has its own state of each charge, which is the lowest that it found, except that one with a spread carrier has to be 0.7 eV lower to count, and one with a carrier trapped elsewhere 0.5 eV. Charges that weren't tried can be lower, as the film itself can trap further carriers. A bond is any contact within 0.45 Å of the covalent radii's sum that no third atom bridges at over 80°. Formation energies have the Fermi level at the method's own valence edge, and exchange atoms with hcp Sc and hcp Hf. They leave out what the glass itself gained, where undoing the defect shows a gain. If the Sc held all the change, its formal valence would be the charge plus 4. An atom's spin or share is that in its Voronoi cell.", "charges_tried": ["0", "−1"], "site": "2 of 6", "place_angstrom": [1.93, 1.25, 8.39], "bonds_of_the_Hf_that_was_there_in_r2scan": "O at 1.94, O at 1.95, O at 1.99, O at 2.09, O at 2.21 Å", "the_host_cells_atoms_by_number_of_bonds_in_r2scan": {"Hf": {"5": 3, "6": 8, "7": 5, "8": 2}, "O": {"2": 35, "3": 32, "4": 5}, "Si": {"4": 18}}, "structure_before_relaxing_made_from_the_r2scan_host": {"lattice_angstrom": [[11.216, -0.168, -0.146], [-0.168, 11.274, -0.493], [-0.139, -0.49, 11.715]], "positions_angstrom": {"Hf1": [2.91, 9.06, 1.54], "Hf2": [10.09, 8.39, 4.92], "Hf3": [0.16, 4.84, 1.02], "Hf4": [9.53, 5.81, 10.0], "Hf5": [2.87, 10.13, 9.76], "Hf6": [6.29, 4.38, 2.33], "Hf7": [3.73, 6.86, 9.02], "Hf8": [10.75, 9.46, 1.72], "Hf9": [5.75, 0.67, 1.84], "Hf10": [1.45, 8.65, 7.02], "Hf11": [9.83, 2.53, 3.53], "Hf12": [9.43, 9.12, 8.58], "Hf13": [6.83, 5.53, 8.17], "Hf14": [1.08, 7.36, 10.75], "Hf15": [6.08, 7.21, 0.32], "Hf16": [0.97, 0.13, 5.03], "Hf17": [6.47, 8.53, 9.3], "O18": [9.74, 5.62, 2.14], "O19": [7.27, 0.01, 6.18], "O20": [1.06, 9.47, 5.3], "O21": [1.35, 10.7, 2.19], "O22": [5.61, 6.73, 10.04], "O23": [9.31, 8.12, 2.23], "O24": [11.22, 6.27, -0.28], "O25": [7.49, 9.39, 7.6], "O26": [4.58, 8.04, 1.12], "O27": [2.6, 1.83, 1.89], "O28": [9.45, 2.21, 8.17], "O29": [4.78, 4.81, 3.42], "O30": [7.71, 4.03, 3.76], "O31": [6.89, 4.81, 6.34], "O32": [3.09, 2.79, 7.92], "O33": [0.94, 1.02, 6.74], "O34": [7.64, 3.45, 0.33], "O35": [2.51, 5.75, 4.5], "O36": [10.19, -0.3, 8.95], "O37": [7.93, 9.89, 9.94], "O38": [8.47, 1.25, 4.09], "O39": [7.17, 4.47, 9.86], "O40": [9.7, 3.88, 11.03], "O41": [3.83, 0.64, 9.33], "O42": [7.16, 6.43, 2.04], "O43": [5.62, 9.14, 5.75], "O44": [0.48, 1.97, 9.48], "O45": [6.55, 2.37, 5.43], "O46": [9.89, 2.95, 1.48], "O47": [4.76, 4.96, 8.35], "O48": [11.25, 4.01, 7.08], "O49": [0.69, 6.78, 6.68], "O50": [2.0, 0.77, -0.49], "O51": [8.05, 7.11, 8.97], "O52": [5.71, 2.35, 10.27], "O53": [11.26, 1.35, 3.76], "O54": [1.95, -0.84, 8.53], "O55": [7.51, 0.28, 1.08], "O56": [3.42, 7.96, 6.87], "O57": [9.55, 10.2, 0.39], "O58": [0.28, 7.05, 3.86], "O59": [8.51, 6.8, -0.02], "O60": [8.97, 4.82, 8.13], "O61": [2.76, 0.8, 4.42], "O62": [4.92, 6.66, 5.15], "O63": [4.0, 4.26, 5.93], "O64": [10.4, 7.92, 9.88], "O65": [4.52, 8.95, 9.31], "O66": [2.79, 6.28, 10.58], "O67": [2.41, 8.95, 11.32], "O68": [0.91, 8.43, 1.08], "O69": [9.02, 3.35, 5.86], "O70": [3.8, 10.9, 1.83], "O71": [0.2, 5.91, 9.16], "O72": [5.77, 7.29, 7.58], "O73": [6.1, 0.27, 3.76], "O74": [1.98, 8.13, 9.0], "O75": [10.45, 9.96, 3.64], "O76": [1.57, 5.7, 2.08], "O77": [9.32, 1.36, 10.7], "O78": [4.89, 0.57, -0.14], "O79": [2.42, 5.34, 7.86], "O80": [9.3, 6.49, 4.73], "O81": [10.82, 4.25, 3.93], "O82": [3.54, 2.85, -0.38], "O83": [6.97, 9.04, -0.13], "O84": [8.25, 8.99, 5.14], "O85": [5.72, 2.57, 1.97], "O86": [-0.79, 8.85, 7.06], "O87": [5.74, 5.06, 0.31], "O88": [2.63, 7.98, 3.17], "O89": [1.11, 3.29, 0.37], "Si90": [7.08, 0.92, 4.85], "Si91": [2.23, 2.15, 0.32], "Si92": [10.29, 5.73, 3.76], "Si93": [9.19, 3.06, 0.0], "Si94": [7.47, 3.69, 5.36], "Si95": [4.91, 7.8, 6.26], "Si96": [8.21, -0.95, 0.35], "Si97": [8.7, 6.79, 1.59], "Si98": [3.6, 4.21, 7.48], "Si99": [6.42, 3.61, 10.97], "Si100": [4.05, 5.35, 4.75], "Si101": [7.13, 9.71, 6.02], "Si102": [10.17, 1.27, 9.29], "Si103": [1.81, 6.64, 3.36], "Si104": [4.61, 1.87, -1.09], "Si105": [2.7, 0.56, 2.85], "Si106": [0.77, 5.55, 7.69], "Si107": [9.69, 3.58, 7.34], "Sc108": [1.93, 1.25, 8.39]}}, "gap_in_hse06_ev": 6.01, "gap_in_r2scan_ev": 4.84, "levels": [{"charges": "0/−1", "above_valence_edge_in_hse06_ev": 1.25, "below_conduction_edge_in_hse06_ev": 4.76, "above_valence_edge_in_r2scan_ev": 0.45, "notes_on_hse06": ["Here the spin changes on the atoms beside the Sc, and hardly on the Sc itself."]}], "vertical_levels": [{"from_charge": "0", "to_charge": "−1", "above_valence_edge_in_hse06_ev": 3.04, "below_conduction_edge_in_hse06_ev": 2.97}], "states_in_hse06": [{"charge": "0", "unpaired_electrons": 1, "carriers": "on or beside the defect", "lowest_of_the_charges_tried_at_fermi_levels": "below 1.25 eV", "formation_energy_in_r2scan_ev": 3.0, "bonds_of_the_added_Sc": "O at 1.94, O at 1.95, O at 2.11, O at 2.12, O at 2.15 Å", "atoms_with_most_spin": [{"atom": "O33", "spin": 0.9, "from_the_added_atom_angstrom": 2.1, "bonds": "Hf at 2.05, Sc at 2.11 Å"}], "other_minima": [{"uncorrected_energy_over_this_in_hse06_ev": -0.05, "unpaired_electrons": 1, "carriers": "some trapped elsewhere in the film"}], "unpaired_electrons_tried_in_either_method": [1], "starts": {"HSE06": 4, "r²SCAN": 9}, "largest_force_ev_per_angstrom": 0.023, "relaxed_positions_of_atoms_that_moved_over_0.15_angstrom": {"O33": [0.88, 0.83, 6.82], "O53": [11.21, 1.44, 4.02], "Sc108": [2.04, 1.28, 8.52]}}, {"charge": "−1", "unpaired_electrons": 0, "lowest_of_the_charges_tried_at_fermi_levels": "above 1.25 eV", "formation_energy_in_r2scan_ev": 3.45, "correction_included_in_hse06_ev": 0.34, "bonds_of_the_added_Sc": "O at 1.96, O at 1.96, O at 1.98, O at 2.15, O at 2.25 Å", "unpaired_electrons_tried_in_either_method": [0], "starts": {"HSE06": 1, "r²SCAN": 7}, "largest_force_ev_per_angstrom": 0.025, "relaxed_positions_of_atoms_that_moved_over_0.15_angstrom": {"O50": [2.02, 0.7, -0.35]}}]}